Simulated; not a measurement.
{"formula": "NiSeO2", "space_group": "P1", "property": "magnetic ground state among collinear orders", "method": {"name": "r²SCAN+U (U = 2.4 eV on Ni)", "program": "dft", "known_error": "On oxides and halides with a U in our tests, it told rightly whether a magnet has a net moment or is an antiferromagnet in 158 of 184, missed measured ordered moments by 0.3 μB on average, and gave an order to 10 of 11 that really have none. Its competing phases and elements may have used any of our builds. Put on one zero, their energies agreed within 0.13 meV per atom in nine of ten, but about one magnetic run in fifty ended in another state."}, "notes": ["The moments are spins alone, and a site's is that within a sphere whose radius is about 0.4 of its atom's shortest bond.", "A label such as Ni1 counts that element's sites, in the structure's order.", "In our tests on oxides of divalent Mn or Ni, the gap in r²SCAN with a U was mostly too narrow, by up to 1.8 eV."], "caution": "Some of these results are doubtful; see the notes after them.", "structure": {"cell": {"a": 3.778, "b": 5.505, "c": 5.833, "alpha": 79.81, "beta": 80.79, "gamma": 85.1}, "sites": [["Ni", "1a", 0, 0, 0], ["Ni", "1a", 0.2577, 0.4126, 0.1699], ["Se", "1a", 0.4406, 0.9246, 0.2762], ["Se", "1a", 0.9565, 0.505, 0.7476], ["O", "1a", 0.1987, 0.6816, 0.8797], ["O", "1a", 0.2202, 0.2439, 0.7284], ["O", "1a", 0.2791, 0.6207, 0.4018], ["O", "1a", 0.7772, 0.3469, 0.0662]], "relaxed_in": "r²SCAN+U (U = 2.4 eV on Ni)", "starting_structure": "a calculated one from the Alexandria database"}, "values": {"magnetic_order": "antiferromagnetic", "kind_of_order_is_decided_in_this_method": true, "net_moment_μB_per_formula_unit": 0.0, "site_moments_μB": {"Ni1": [1.54, -1.54], "Ni2": [1.61, -1.61], "O2": [0.03, -0.03], "O3": [0.03, -0.03], "O4": [0.03, -0.03]}, "list_of_orders": [{"order": "the ground state's order (spins opposed in none of the Ni1–Ni2 pairs at 2.93 Å, all at 3.31 Å, all at 3.57 Å, all of the Ni2–Ni2 pairs at 3.78 Å and all of the Ni1–Ni2 pairs at 4.97 Å)", "energy_meV_per_magnetic_atom": -27}, {"order": "spins opposed in none of the Ni1–Ni2 pairs at 2.93 Å, all at 3.31 Å, all at 3.57 Å, all of the Ni2–Ni2 pairs at 3.78 Å and none of the Ni1–Ni2 pairs at 4.97 Å", "energy_meV_per_magnetic_atom": -26}, {"order": "spins opposed in none of the Ni1–Ni2 pairs at 2.93 Å, none at 3.31 Å, all at 3.57 Å, all of the Ni2–Ni2 pairs at 3.78 Å and all of the Ni1–Ni2 pairs at 4.97 Å", "energy_meV_per_magnetic_atom": -24}, {"order": "spins opposed in all of the Ni1–Ni2 pairs at 2.93 Å, none at 3.31 Å, all at 3.57 Å, none of the Ni2–Ni2 pairs at 3.78 Å and none of the Ni1–Ni2 pairs at 4.97 Å", "energy_meV_per_magnetic_atom": -23}, {"order": "parallel spins", "energy_meV_per_magnetic_atom": 0}]}, "ground_state": {"method": "r²SCAN+U", "program": "dft", "energy_above_hull_meV_per_atom": 327}, "notes_on_the_results": {"notes": ["By their coarse meshes of k-points, the list's energies can be several meV off.", "Spins are parallel out to 2.93 Å, and opposed in all of the Ni1–Ni2 pairs at 3.32 Å and in all at 3.58 Å. The spins form alternating (1 −1 1) layers, 2.7 Å apart.", "This is the lowest state found from 17 collinear starts. The list's distances and energies, per Ni, are from rougher runs with fewer k-points, on the structure relaxed from parallel spins. With the two compared states relaxed and with the full k-points, this state lies 29 meV per Ni below parallel spins. The list leaves out further states, from −22 up."]}}